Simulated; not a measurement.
{"material": "amorphous Ta₇₁Al₁₇Y₁₂ oxide", "nominal_atomic_percent": {"Al": 5.3, "O": 68.85, "Ta": 22.12, "Y": 3.74}, "how_its_cells_were_made": "The learned potential PET-MAD-S 1.6 cooled 6 melts of about 100 atoms (starting temperature 4100 to 4400 K) at 90 to 97 K/ps, with its pressure corrected to DFT's, to 45% of their starting temperature, and then to 300 K in a few ps. VASP, in r²SCAN+rVV10 without spin, then relaxed each glass's atoms and volume at 0 K. Springs kept the hot anions from pairing. So fast a quench leaves more disorder than a real glass has, and the composition may really crystallise or unmix.", "cell": "Number 6 of 6. One cell's values scatter about the glass's.", "atoms_in_the_cell": {"Al": 6, "O": 70, "Ta": 22, "Y": 4}, "structure": {"method": "A learned potential's quench, last relaxed in r²SCAN+rVV10 by our DFT code.", "cubic_cell_side_angstrom": 11.104, "positions_angstrom": {"Al": [[9.56, 8.45, 5.33], [9.81, 5.62, 0.11], [4.81, 0.67, 1.62], [2.65, 2.84, 9.81], [10.0, 1.47, 1.66], [3.87, 8.73, 5.69]], "O": [[5.63, 9.7, 9.36], [0.86, 8.95, 9.16], [8.99, 10.07, 5.09], [3.28, 3.03, 0.35], [7.32, 1.13, 4.43], [11.09, 0.68, 5.13], [6.11, 1.78, 1.18], [4.1, 2.32, 2.49], [3.54, 8.73, 2.26], [2.32, 7.93, 5.81], [8.87, 2.24, 0.6], [6.28, 7.64, 10.48], [10.88, 3.81, 7.66], [8.18, 4.15, 6.88], [1.24, 3.65, 2.54], [2.02, 4.43, 9.41], [1.55, 6.91, 3.12], [8.02, 7.6, 5.31], [8.18, 2.26, 8.91], [3.61, 2.14, 8.51], [6.2, 5.18, 5.53], [7.67, 0.04, 10.78], [2.95, 10.71, 9.41], [0.18, 4.83, 4.81], [5.3, 10.12, 0.86], [7.48, 8.92, 1.65], [5.19, 0.61, 6.95], [0.78, 6.37, 7.59], [5.56, 3.61, 7.68], [10.79, 6.76, 10.18], [6.27, 9.83, 5.06], [10.8, 10.66, 10.35], [6.11, 4.13, 2.98], [8.13, 6.01, 0.55], [9.82, 2.5, 3.19], [10.28, 4.31, 10.2], [6.42, 3.68, 10.94], [3.15, 0.34, 1.05], [10.67, 8.39, 6.62], [3.69, 5.22, 3.68], [6.37, 6.86, 2.76], [6.31, 7.03, 7.53], [3.64, 10.38, 5.14], [2.09, 1.12, 3.51], [7.62, 5.23, 9.21], [1.22, 9.72, 3.93], [10.24, 7.89, 3.83], [10.22, 8.2, 1.38], [5.21, 2.46, 5.2], [5.0, 5.37, 0.86], [0.56, 1.44, 1.18], [1.3, 9.08, 0.85], [5.63, 1.24, 9.8], [3.15, 4.4, 6.41], [5.11, 0.06, 3.22], [7.86, 9.48, 7.56], [9.55, 0.07, 2.6], [9.08, 2.09, 5.82], [1.35, 1.67, 9.67], [4.85, 8.94, 7.16], [4.83, 7.58, 4.74], [8.8, 8.79, 10.31], [5.09, 5.84, 9.22], [3.77, 8.23, 10.54], [2.62, 1.63, 6.06], [1.48, 10.33, 7.09], [10.57, 1.02, 7.96], [3.03, 7.53, 8.23], [10.39, 5.52, 1.77], [8.76, 4.94, 3.72]], "Ta": [[7.4, 1.91, 10.63], [0.67, 8.41, 2.74], [4.66, 0.16, 8.73], [4.71, 7.76, 8.89], [6.44, 5.71, 10.7], [9.34, 0.6, 4.4], [5.37, 5.82, 3.97], [6.85, 8.59, 6.47], [1.82, 0.17, 5.11], [3.98, 2.83, 6.72], [6.67, 5.06, 7.59], [3.2, 9.51, 0.65], [2.12, 2.14, 1.9], [0.88, 0.06, 8.94], [7.06, 9.38, 11.0], [5.56, 0.54, 4.96], [5.14, 3.53, 1.43], [10.54, 4.31, 3.24], [0.39, 5.07, 8.94], [1.23, 8.25, 7.4], [9.51, 2.53, 7.58], [10.63, 8.73, 10.69]], "Y": [[8.58, 6.96, 2.6], [7.5, 3.45, 4.76], [5.63, 8.98, 2.93], [2.07, 5.8, 5.03]]}}, "density": {"method": "The volume that VASP's r²SCAN+rVV10 gave after the learned potential's quench.", "known_error": "It was 4% from the measured density (root mean square) in 45 oxide glasses and dense films.", "g_per_cm3": 6.81}, "thermal_conductivity": {"method": "Calculated by the harmonic theory of Allen and Feldman, in r²SCAN+rVV10 without spin, by our plane-wave PAW DFT code. That relaxed the cell's atoms again at its volume, to 0.003 eV/Å, and found its force constants by perturbation theory, at 500 eV and Γ. They were interpolated to 4×4×4 wavevectors, with the long-ranged forces of the Born charges. A mode's diffusivity sums its couplings to the others by the heat flux, and we gave that sum's delta function a Gaussian's standard deviation of 1.1 meV, which is four spacings of the lower half of the modes. The modes have Bose–Einstein statistics, and the structure is frozen at every temperature. Anharmonicity, the long free paths of sound waves, any electrons' heat and a film's interfaces are left out.", "known_error": "It usually reads low, and it failed its check on films. For about 55 bulk oxide glasses at room temperature, it gave a median 0.8 of the measured value, and 0.65 to 1.1 for eight in ten. About a quarter of those were measured as diffusivities, which we multiplied by our own heat capacities. For 19 oxide and nitride films the median was 0.8 too, but that range was 0.5 to 1.6, and it predicted the changes between one laboratory's films no better than assuming none. In–Zn and In–Ga–Zn oxides read 0.45 to 0.75, and no oxide of Hf or Zr could be checked. Other temperatures are nearly unchecked, and the cold values can be much lower still, as Si₃N₄'s was at 100 K.", "at_300_k_w_per_m_k": 0.734, "along_x_y_and_z_at_300_k_w_per_m_k": [0.787, 0.715, 0.702], "by_temperature_w_per_m_k": {"100 K": 0.379, "150 K": 0.515, "200 K": 0.612, "250 K": 0.682, "300 K": 0.734, "400 K": 0.803, "500 K": 0.843, "600 K": 0.867}}, "dielectric_response": {"method": "Perturbation theory in r²SCAN+rVV10 by our DFT code, on a shifted 2×2×2 mesh, with the ions' part from the harmonic modes at Γ. One soft mode can dominate that part in a cell.", "known_error": "These weren't themselves checked against measurements. In 356 oxide cells both constants were a median 2% above those of a method in VASP, whose static constant erred by about 25% against measured oxides. That one was 1.6 to 1.8 times too high for five of nine films with much La or Zr, and only 0.4 to 0.6 of the four highest measured constants, those of Nb₂O₅, SrTa₂O₆, LaLuO₃ and a bismuth borate.", "electronic_dielectric_constant": 3.98, "static_dielectric_constant": 18.0, "mean_born_charges_e": {"Al": 3.09, "O": -2.36, "Ta": 5.92, "Y": 4.05}}, "run_times": ["r²SCAN+rVV10 relaxation, perturbation theory with a field and Allen–Feldman sums in our DFT code (102 atoms): 757 s on 16 vCPUs (AMD EPYC)."]}